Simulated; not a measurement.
{"formula": "KF·2H2O", "space_group": "Pmc2_1", "property": "Pockels effect", "method": {"name": "r²SCAN perturbation theory for χ⁽²⁾, the Raman tensors and the Born charges, and r²SCAN+rVV10 finite displacements for the vibrations at Γ, in a clamped cell at 0 K and at low optical frequency", "program": "The DFT code, with our own scripts for combining those by Veithen, Gonze and Ghosez's formula", "known_error": "In our tests on ten bulk crystals with gaps over 1.5 eV in r²SCAN, a main entry was typically 16% from the measured one and 0.6 to 1.3 times it, but three or four times off against films of AlN and GaN, and other entries were rougher."}, "notes": ["r is in Voigt's notation, with x, y and z along a, b and c. Symmetry gives the entries that aren't listed, and all change sign in the inverted crystal.", "Each largest value is over all polarisations of the light and directions of the field. The field's sense, which isn't given, is the one that makes r positive, and its parts' signs follow that.", "A field E changes the refractive index n by −n³rE/2.", "The groups that contain hydrogen are held in one orientation here. In a real crystal such groups often turn or are disordered, which can average their share of the effect away.", "The remaining notes are on the crystal's structure and ground state.", "The gap in r²SCAN+rVV10 is typically 20 to 30% too narrow, by our tests."], "values": {"largest_r_pm_per_V": 0.7, "largest_n3r_pm_per_V": 1.82, "largest_n3r_over_the_permittivity_along_the_field_pm_per_V": 0.4, "of_the_largest_r": {"light_polarised": "along b", "field": "along c", "electrons_part_pm_per_V": 0.03, "ions_part_pm_per_V": 0.67, "clamped_permittivity_along_the_field": 4.56, "vibrations_that_give_most": [{"frequency_cm-1": 73, "part_pm_per_V": 0.31, "kinetic_energy": "51% on K, 27% on O and 19% on F"}, {"frequency_cm-1": 190, "part_pm_per_V": 0.21, "kinetic_energy": "54% on O, 31% on K and 13% on F"}, {"frequency_cm-1": 262, "part_pm_per_V": 0.14, "kinetic_energy": "52% on O and 38% on F"}]}, "r_pm_per_V": {"r23": 0.7, "r42": 0.48, "r33": -0.42, "r51": -0.27, "r13": -0.18}, "electrons_parts_pm_per_V": {"r23": 0.03, "r42": 0.03, "r33": -0.25, "r51": -0.14, "r13": -0.14}, "ions_parts_pm_per_V": {"r23": 0.67, "r42": 0.44, "r33": -0.17, "r51": -0.13, "r13": -0.04}, "refractive_indices_for_light_polarised": {"along a": 1.381, "along b": 1.374, "along c": 1.387}}, "measured": ["Measured: refractive index 1.352 (at 589 nm)."], "structure": {"cell": {"a": 4.054, "b": 5.099, "c": 8.654}, "sites": [["K", "2a", 0, 0.1093, 0], ["O", "2a", 0, 0.3009, 0.2903], ["O", "2b", 0.5, 0.2068, 0.6048], ["H", "2b", 0.5, 0.2739, 0.7106], ["H", "2b", 0.5, 0.3621, 0.5386], ["H", "4c", 0.1906, 0.4054, 0.3228], ["F", "2b", 0.5, 0.4028, 0.893]], "relaxed_in": "r²SCAN+rVV10", "starting_structure": "a calculated one from the Materials Project"}, "ground_state": {"method": "r²SCAN+rVV10", "program": "dft", "energy_above_hull_meV_per_atom": 0, "magnetic_order": "none"}, "notes_on_the_results": {"notes": ["The electrons' response keeps r²SCAN's own gap, which is about 6.0 eV on its k-mesh, though a mesh can miss the band edges. The cell is clamped, as above its acoustic resonances, so the part that a piezoelectric strain adds is left out.", "An assumed error of 0.06 eV/Å² in the force constants could change the largest r by about 0.10 pm/V.", "The product n³r is largest for about the same light and field as r.", "The ratio of n³r to the clamped permittivity along the field is largest for about the same light and field as r."]}, "run_times": {"this_property": ["r²SCAN DFPT Raman tensors and χ⁽²⁾ with their ground state (16 atoms, 24 k-points, 72-point k-mesh for the density and further k-points of its own for the field's response): 20 s on 16 vCPUs (AMD EPYC).", "r²SCAN+rVV10 finite-difference Γ-point phonons with their ground state (16 atoms, 48 k-points): 47 s on 16 vCPUs (AMD EPYC).", "r²SCAN DFPT permittivity and Born charges with their ground state (16 atoms, 48 k-points, further k-points of its own for the field's response): 10 s on 16 vCPUs (AMD EPYC).", "Together these used 21 vCPU-minutes."]}}